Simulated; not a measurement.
{"formula": "Eu(SO4)(OH)", "space_group": "P2_1/c", "property": "Bader charges", "method": {"name": "r²SCAN, with Bader's analysis of the density", "program": "our DFT code", "known_error": "In our tests on over 100 crystals, our DFT code's and VASP's mean charges of an element differed by 0.01 e in the median, and by about 0.3 e at most, in perchlorates, where our DFT code's match a calculation with all the electrons."}, "notes": ["Sites are numbered by element in the order of the structure's list, and are given only where an element's atoms differ by 0.05 e or more.", "A Bader charge is not an oxidation state: in a salt it's usually smaller, and in an alloy it also counts how the atoms share the space.", "Our own script averages the atoms' charges, and gives any maximum of the density on a bond between two like atoms of a non-metal or metalloid to those atoms.", "The remaining notes are on the crystal's structure and ground state.", "r²SCAN puts Eu's filled 4f levels too high, which narrows the gap of a compound of divalent Eu or closes it, and its volume can be 5% too small. It also binds trivalent Eu too weakly, by about 0.6 eV for each Eu atom beyond its usual error, in our test against measurement.", "Beside the open 4f shell of trivalent Ce, Eu or Yb, the gap in r²SCAN usually opens at the 4f levels, and was 4 to 8 times too narrow in our tests on five oxides.", "r²SCAN can choose the wrong magnetic order, or give one to a crystal that really has none."], "caution": "The crystal's structure or ground state is in some doubt; see the notes after the results.", "structure": {"cell": {"a": 4.456, "b": 12.336, "c": 6.984, "beta": 111.12}, "sites": [["Eu", "4e", 0.1614, 0.063, 0.3015], ["H", "4e", 0.2064, 0.6533, -0.028], ["S", "4e", 0.4104, 0.1466, 0.892], ["O", "4e", 0.1969, 0.0692, 0.9506], ["O", "4e", 0.2377, 0.2493, 0.8268], ["O", "4e", 0.2287, 0.5829, 0.0379], ["O", "4e", 0.297, 0.6649, 0.4295], ["O", "4e", 0.4802, 0.0984, 0.7196]], "relaxed_in": "r²SCAN", "starting_structure": "a measured one from the Crystallography Open Database"}, "values": {"mean_charges_e": {"Eu": 2.24, "H": 0.6, "S": 4.12, "O": -1.39}, "charges_of_unlike_sites_e": {"O1": -1.42, "O2": -1.42, "O3": -1.26, "O4": -1.42, "O5": -1.44}, "mean_basin_volumes_Å3": {"Eu": 14.7, "H": 2.3, "S": 3.3, "O": 13.8}}, "ground_state": {"method": "r²SCAN", "program": "our DFT code", "energy_above_hull_meV_per_atom": 0, "magnetic_order": "ferromagnetic", "kind_of_order_is_decided_in_this_method": false}, "notes_on_the_results": {"notes": ["The remaining notes are on the crystal's structure and ground state.", "Its Eu has a moment of about 6 μB, which marks it as trivalent, or nearly so. The real trivalent ion has no moment in its ground state, since its orbital moment, which is left out here, cancels its spin. r²SCAN also puts its one empty majority-spin 4f level at or just above the Fermi level, which closes any real gap or makes it far too narrow.", "The magnetic order is undecided, since the lowest states are too close to rank with confidence."]}, "run_times": {"this_property": ["Our DFT code, r²SCAN single point with Bader charges (32 atoms, 108 k-points, spin-polarised): 2.0 min on 16 vCPUs (AMD EPYC)."]}}